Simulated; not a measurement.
{"material": "amorphous Sb₃₃Ge₂₇Te₄₀", "nominal_atomic_percent": {"Ge": 27.0, "Sb": 33.0, "Te": 40.0}, "how_its_cells_were_made": "A learned potential (a NEP) cooled 6 melts of about 100 atoms (starting temperature 1200 K) at 0.7 to 2.1 K/ps, under 0.3 GPa, and another, PET-MAD, annealed them. VASP, in r²SCAN+rVV10 without spin, then relaxed each glass's atoms and volume at 0 K. The melts were cooled under a load, which was chosen to bring six trial glasses near their measured densities. So fast a quench leaves more disorder than a real glass has, and the composition may really crystallise or unmix.", "cell": "Number 4 of 6. One cell's values scatter about the glass's.", "atoms_in_the_cell": {"Ge": 28, "Sb": 34, "Te": 41}, "structure": {"method": "A learned potential's quench, last relaxed in r²SCAN+rVV10 by our DFT code.", "cubic_cell_side_angstrom": 14.915, "positions_angstrom": {"Ge": [[6.58, 5.14, 3.51], [9.75, 6.05, 10.93], [11.45, 8.9, 4.99], [7.36, 9.64, 4.59], [10.96, 13.69, 10.3], [1.62, 11.04, 8.81], [7.74, 13.38, 3.06], [7.11, 7.34, 13.21], [1.9, 5.84, 14.82], [0.5, 7.62, 7.43], [7.22, 14.4, 9.03], [11.72, 6.9, 7.74], [10.94, 4.89, 12.79], [3.91, 11.15, 11.34], [9.76, 4.91, 0.11], [4.57, 0.39, 12.03], [1.55, 0.22, 0.92], [0.55, 9.21, 5.54], [7.87, 8.62, 6.8], [10.19, 3.19, 3.5], [1.1, 8.22, 0.16], [5.19, 8.0, 1.43], [5.19, 11.06, 4.26], [7.91, 9.42, 12.11], [10.26, 8.79, 7.15], [0.59, 3.73, 0.29], [10.97, 11.94, 3.49], [14.35, 1.86, 8.16]], "Sb": [[13.73, 0.04, 0.97], [5.77, 9.31, 10.43], [3.93, 5.66, 6.82], [10.98, 0.2, 6.29], [4.05, 4.01, 9.21], [4.21, 0.28, 3.84], [13.85, 8.92, 1.54], [13.55, 8.01, 9.31], [8.22, 4.16, 7.01], [12.0, 7.81, 14.57], [10.62, 2.57, 11.36], [5.54, 4.04, 14.5], [1.2, 4.26, 9.41], [2.07, 7.6, 4.0], [9.1, 5.47, 4.58], [0.08, 13.06, 11.5], [2.6, 0.07, 10.17], [0.9, 12.04, 14.12], [13.0, 0.05, 3.81], [13.37, 10.81, 8.51], [12.95, 2.75, 0.51], [4.06, 1.4, 8.0], [10.62, 4.68, 8.73], [7.89, 13.42, 13.33], [3.81, 1.62, 14.35], [13.87, 0.53, 12.81], [6.75, 2.72, 1.87], [9.46, 2.41, 1.03], [0.35, 14.05, 5.5], [12.94, 2.93, 3.51], [10.5, 11.21, 8.12], [0.96, 5.08, 6.67], [3.38, 5.59, 12.51], [1.32, 6.78, 10.88]], "Te": [[13.37, 5.94, 12.94], [1.16, 9.54, 12.83], [7.97, 6.8, 0.69], [2.2, 13.44, 2.92], [9.72, 9.47, 3.04], [1.62, 2.67, 12.88], [9.98, 13.44, 1.52], [8.81, 1.37, 4.8], [12.31, 2.85, 6.65], [4.58, 8.1, 13.33], [8.45, 12.54, 10.71], [5.63, 7.66, 4.19], [6.3, 11.37, 1.86], [13.34, 2.7, 10.76], [3.94, 12.71, 9.13], [12.72, 6.6, 5.31], [2.27, 11.05, 6.23], [13.73, 14.17, 8.1], [5.58, 13.45, 5.54], [12.73, 11.36, 11.3], [6.71, 10.59, 8.07], [9.4, 12.48, 5.73], [5.01, 12.88, 13.15], [5.17, 3.63, 5.31], [6.05, 14.85, 1.43], [13.27, 11.48, 0.28], [8.83, 10.9, 14.09], [2.79, 9.42, 1.87], [9.55, 0.88, 8.74], [10.11, 8.65, 10.91], [1.81, 2.52, 2.29], [6.97, 6.52, 8.04], [13.39, 10.77, 4.86], [3.98, 5.49, 1.59], [7.34, 5.25, 11.69], [2.7, 8.33, 8.87], [11.52, 5.96, 1.72], [0.14, 6.09, 2.74], [11.03, 0.03, 12.84], [6.77, 1.3, 11.02], [1.93, 1.54, 6.01]]}}, "density": {"method": "The volume that VASP's r²SCAN+rVV10 gave after the learned potential's quench.", "known_error": "It was about 4% under the measured density in 32 chalcogenide glasses and films.", "g_per_cm3": 5.71}, "thermal_conductivity": {"method": "Calculated by the harmonic theory of Allen and Feldman, in r²SCAN+rVV10 without spin, by our plane-wave PAW DFT code. That relaxed the cell's atoms again at its volume, to 0.003 eV/Å, and found its force constants by perturbation theory, at 300 eV and Γ. They were interpolated to 4×4×4 wavevectors, with the long-ranged forces of the Born charges. A mode's diffusivity sums its couplings to the others by the heat flux, and we gave that sum's delta function a Gaussian's standard deviation of 0.29 meV, which is four spacings of the lower half of the modes. The modes have Bose–Einstein statistics, and the structure is frozen at every temperature. Anharmonicity, the long free paths of sound waves, any electrons' heat and a film's interfaces are left out.", "known_error": "It usually reads low, and it failed its check on changes. For about 35 chalcogenide glasses and films at room temperature, it gave a median of about 0.75 of the measured value, and 0.6 to 1.15 for eight in ten. Most bulk selenides read about 0.7, as did Ge₂Sb₂Te₅, the best-measured film, while one laboratory's films and two Te-rich glasses mostly read high. It followed the changes among bulk Ge–Ga–Se glasses, but among like tellurides it did worse than assuming none. Other temperatures are unchecked, and many such glasses soften or crystallise below 600 K.", "at_300_k_w_per_m_k": 0.154, "along_x_y_and_z_at_300_k_w_per_m_k": [0.152, 0.144, 0.166], "by_temperature_w_per_m_k": {"100 K": 0.144, "150 K": 0.15, "200 K": 0.152, "250 K": 0.153, "300 K": 0.154, "400 K": 0.155, "500 K": 0.155, "600 K": 0.155}}, "dielectric_response": {"method": "Perturbation theory in r²SCAN+rVV10 by our DFT code, on one shifted k-point, with the ions' part from the harmonic modes at Γ. One soft mode can dominate that part in a cell.", "known_error": "These weren't checked against measurements, and defect levels in a quenched cell's gap can inflate them. In 99 chalcogenide cells the electronic constant was a median 6% above that of a method in VASP, and the static one 9%. In this cell, the program warned that the k-points may be too few for this response.", "electronic_dielectric_constant": 25.4, "static_dielectric_constant": 40.8, "mean_born_charges_e": {"Ge": 1.69, "Sb": 1.21, "Te": -2.16}}, "notes_on_the_results": {"remarks": ["1 of the 6 melts showed Bragg peaks at first, and ended amorphous only when cooled again, faster."]}, "run_times": ["r²SCAN+rVV10 relaxation, perturbation theory with a field and Allen–Feldman sums in our DFT code (103 atoms): 2,736 s on 16 vCPUs (AMD EPYC)."]}